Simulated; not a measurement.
{"formula": "Rh2GeSi", "space_group": "Pmn2_1", "property": "optical response and colour of a metal", "method": {"name": "r²SCAN", "program": "dft", "known_error": "In our tests on 21 metals, its reflectance near 633 nm missed the measured one by 4 percentage points in the median, but by 19 to 28 in copper, TiN and AuAl₂, and in an earlier test by 38 in VN."}, "notes": ["The spectrum is that of independent particles, without local fields or spin–orbit coupling. The free electrons' damping isn't calculated, but taken as 0.1 eV. The transitions between bands are smeared by 0.1 eV, and their lifetimes, which would smooth peaks and dips, are left out.", "A reflectance is a flat surface's at normal incidence, and the colour is that of its mirror reflection in daylight. They and ε are means over polarisations. The film is free-standing and has that mean ε, and the sunlight is AM1.5G. The sphere is far smaller than the wavelength, and a value for a range is a mean over photon energy.", "The lowest plasmon is taken as the first energy at which ε₁ rises through zero with an ε₂ under 2, or under 5 if that zero is sharp. The strongest peak of energy loss can lie far higher. Over 8 eV ε₁ often grazes zero, so the plasmon can be many eV wide, and another zero could have counted. Its energy hasn't been tested against measurement."], "structure": {"cell": {"a": 3.174, "b": 5.627, "c": 6.421}, "sites": [["Rh", "2a", 0, 0.24, 0], ["Rh", "2a", 0, 0.7543, 0.0956], ["Ge", "2a", 0, 0.5634, 0.7407], ["Si", "2a", 0, 0.0608, 0.3603]], "relaxed_in": "r²SCAN", "starting_structure": "a calculated one from the Open Quantum Materials Database"}, "values": {"unscreened_plasma_energy_of_free_electrons_eV": 2.95, "least_unscreened_plasma_energy_over_polarisations_eV": 1.51, "polarisation_of_plasmon_and_onset": "along a", "lowest_plasmon_eV": 20.75, "interband_onset_eV": null, "reflectance_percent": {"450 nm": 50, "550 nm": 49, "633 nm": 46, "650 nm": 45}, "permittivity_at_633_nm": {"ε1": 19, "ε2": 15}, "interband_ε2": {"0.5 eV": 24, "0.75 eV": 9.5, "1 eV": 7.0, "1.25 eV": 7.9, "1.5 eV": 8.9, "2 eV": 16, "3 eV": 17, "5 eV": 12}, "colour_CIELAB": {"L*": 75, "a*": -3, "b*": -1, "C*": 3}, "sunlight_absorbed_by_an_opaque_piece_percent": 54, "daylight_through_a_10_nm_film_percent": 20, "width_of_hyperbolic_range_eV": 0.38, "absorption_of_a_small_sphere_in_water_um2_per_um3": {"400 to 700 nm": 9.0, "700 to 1350 nm": 4.4}, "mean_interband_ε2_from_800_to_2500_nm": 9.8}, "ground_state": {"method": "r²SCAN", "program": "dft", "energy_above_hull_meV_per_atom": 14, "magnetic_order": "none"}, "notes_on_the_results": {"notes": ["The free electrons' plasma energy is 2.95 eV (4.2 along a, 1.5 along b and 2.5 along c). The plasmon is given for light polarised along a, where the crystal conducts best. That polarisation's ε₁ first rises through zero at 1.14 eV, but with an ε₂ of 8.2 that is too damped to count as a plasmon. The lowest zero that is sharp, or has little loss, is the plasmon at 20.75 eV.", "Up to 8 eV, the mean ε₂ of the transitions between bands has a local peak of 22 at 2.4 eV. For light polarised along a, the ε₂ of the transitions between bands is already over 1 at 0.3 eV, the lowest energy that is looked at, so no onset is given. A clear window, in which it stays under 1 just above the plasmon, is looked for only where the plasmon lies under 5 eV.", "At 633 nm, depending on the polarisation, it reflects 41% along a, 46% along b and 51% along c, a contrast of 10 points.", "Between 0.5 and 5 eV, a small sphere of it in water absorbs with its most prominent peak at 1.07 eV, where its cross-section for each volume is 6.1 μm² per μm³ and ε is −3.0 + 7.9i for the polarisation that absorbs most. By 5 eV that cross-section has risen further, to 33. The sphere's plasmon needs ε₁ near −3.5 and a small ε₂.", "From 0.60 eV to 0.98 eV the crystal is hyperbolic: ε₁ is negative for one polarisation and positive for another, and in both larger in size than ε₂. The loss matters least at 0.76 eV, where ε is −30 + 15i along a, 12 + 4.9i along b and 8.6 + 14i along c. Its lower end is set by the positive ε₁, and just beyond it ε is 8.0 + 8.0i along b. Its upper end is set by the negative ε₁, and just beyond it ε is −7.7 + 8.1i along a.", "The remaining notes are on the crystal's structure and ground state.", "The crystal lies 14 meV per atom above another structure of this formula, one from OQMD in space group P2_1/c."]}, "run_times": {"this_property": ["r²SCAN single point with independent-particle optics (8 atoms, 500 k-points, 110 bands, k·p interpolation between the k-points): 3.1 min on 4 vCPUs (Intel Xeon)."]}}